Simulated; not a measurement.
{"formula": "Zn3N2", "space_group": "Ia-3", "property": "Seebeck coefficient against doping and temperature", "of": {"carriers": "holes"}, "method": {"name": "Boltzmann equation at a constant relaxation time, on HSE06's bands with spin–orbit coupling, as our own script fitted them to its levels and r²SCAN's", "program": "Our DFT code and BoltzTraP2 26.3.1", "known_error": "In our tests on five undoped semimetals at 300 K, it had the wrong sign in two, and missed the measured coefficients by 8 to 79 μV/K, while it gave another, Fe₂VAl, a false gap of about 1 eV. In later tests with our DFT code on ScAs and WSi₂, whose bands overlap by over 1 eV, it had the right signs, and missed their small coefficients by up to 7 μV/K. In our tests on 16 doped crystals with gaps under 1 eV in r²SCAN, it missed 66 measured coefficients by 20 μV/K in the median, and nine in ten by under 70."}, "notes": ["BoltzTraP2 interpolated the bands from 147 k-points that symmetry leaves distinct, and misses further points near the edges by about 2 meV.", "Each mass is that of one parabolic band with as many holes and the same conductivity or Seebeck coefficient. Those are of the holes alone, and count the undoped crystal's own among them.", "While one sign of carrier conducts, the coefficient depends on how the relaxation time changes with energy, and not on its length. The second set of values has scattering in proportion to the density of states, which in doped crystals missed measurements by more, nearly always falling short, and sometimes had the wrong sign.", "Doping only moves the Fermi level in the static crystal's bands, which is crude at 10²¹ per cm³. Phonon drag and polarons are left out, and whether the crystal can be so doped or so heated isn't calculated."], "caution": "Some of these results are doubtful; see the notes after them.", "values": {"net_doping_per_cm3": [1e+18, 1e+19, 1e+20, 1e+21], "seebeck_coefficient_microvolt_per_K": {"300 K": [640, 442, 247, 83], "600 K": [722, 524, 327, 141], "900 K": [570, 566, 371, 179]}, "seebeck_coefficient_with_scattering_by_density_of_states_microvolt_per_K": {"300 K": [577, 381, 199, 55], "600 K": [644, 475, 280, 106], "900 K": [-567, 287, 324, 141]}, "conductivity_over_relaxation_time_1e18_per_ohm_m_s": {"300 K": [0.023, 0.23, 2.4, 26], "600 K": [0.025, 0.25, 2.5, 25], "900 K": [0.028, 0.24, 2.4, 24]}, "undoped_seebeck_coefficient_microvolt_per_K": {"600 K": -595, "900 K": -376}, "undoped_seebeck_coefficient_with_scattering_by_density_of_states_microvolt_per_K": {"600 K": -715, "900 K": -454}, "undoped_conductivity_over_relaxation_time_1e18_per_ohm_m_s": {"600 K": 0.0009, "900 K": 0.032}, "undoped_carriers_of_each_sign_per_cm3": {"600 K": 3300000000000000.0, "900 K": 1.3e+17}, "fermi_level_below_the_valence_band_top_eV": {"300 K": [-0.11, -0.05, 0.01, 0.13], "600 K": [-0.29, -0.17, -0.05, 0.11], "900 K": [-0.49, -0.31, -0.13, 0.08]}, "conductivity_mass_in_electron_masses": {"300 K": [1.2, 1.2, 1.2, 1.1], "600 K": [1.1, 1.1, 1.1, 1.1], "900 K": [1.2, 1.2, 1.2, 1.2]}, "seebeck_mass_in_electron_masses": {"300 K": [3.1, 3.1, 3.1, 2.9], "600 K": [2.9, 2.9, 2.9, 2.8], "900 K": [2.8, 2.8, 2.8, 2.7]}, "highest_power_factor_over_relaxation_time_1e10_W_per_m_K2_s": {"300 K": 20, "600 K": 50, "900 K": 76}, "doping_at_that_power_factor_per_cm3": {"300 K": 4e+20, "600 K": 9e+20, "900 K": 1e+21}, "seebeck_coefficient_at_that_power_factor_microvolt_per_K": {"300 K": 134, "600 K": 147, "900 K": 179}, "gap_of_these_bands_eV": 0.93}, "structure": {"cell": {"a": 9.716}, "sites": [["Zn", "48e", 0.0997, 0.1484, 0.6234], ["N", "8a", 0, 0, 0], ["N", "24d", 0.2706, 0, 0.25]], "relaxed_in": "r²SCAN", "starting_structure": "a calculated one from the Materials Project"}, "ground_state": {"method": "r²SCAN", "program": "our DFT code", "energy_above_hull_meV_per_atom": 0, "magnetic_order": "none"}, "notes_on_the_results": {"notes": ["The bands are r²SCAN's, corrected by a fit to HSE06's own levels at 45 k-points. Near the edges the fit misses a point that is left out of it by about 7 meV, on average.", "The bands have a gap of 0.93 eV, against a gap of 0.10 eV in r²SCAN with spin–orbit coupling. HSE06 was made self-consistent on a thin k-mesh, which can widen a narrow gap by about 0.05 eV.", "Within 0.3 eV of their top, the valence bands have maxima at Γ (one valley) and at Γ (one valley, shared by 2 bands, 0.02 eV lower).", "The undoped crystal's own electrons and holes change the coefficient by 10 μV/K or more up to 10¹⁸ per cm³ at 900 K, and the second set's often at heavier doping and lower temperature too. Those values hang on the gap, and on giving electrons and holes the same relaxation time.", "The undoped values hang on the gap, and the coefficient above all on the assumption that electrons and holes have the same relaxation time. At 600 K they hold only for a perfect crystal, since a real one's defects can outnumber so few carriers. At 600 K the coefficient can be tens of μV/K off, since the sums count no state over 18 kT from the Fermi level. At 300 K the gap is too wide for the sums to give them.", "The highest power factor is sought among the dopings of 10¹⁷ to 10²¹ per cm³ that give the coefficient the carriers' own sign, and leave the Fermi level within 0.5 eV of the gap. At 900 K it is still rising at one of those limits.", "The remaining notes are on the crystal's structure and ground state.", "Only estimates put some other structures of this formula higher, so one may still be lower. They rest partly on a stored DFT result in ABINIT's r²SCAN, shifted by a fit to the scale of our DFT code's r²SCAN, and partly on a structure that a learned potential relaxed, and DFT didn't.", "In r²SCAN, a gap as narrow as this crystal's is often half the real one, or less."]}, "run_times": {"this_property": ["Our DFT code, r²SCAN+SOC single point with band energies, 8 runs (40 atoms, 4×4×4 k-mesh): from 35 s (bands at 29 k-points) to 1.9 min (bands at 24 k-points) on 16 vCPUs, summing to 9.4 min.", "Gaussian-process model of a hybrid's correction to the bands, 4 runs: 1 to 2 s each on 4 vCPUs (AMD EPYC), summing to 6 s.", "Our DFT code, HSE06+SOC single point with band energies, 7 runs (40 atoms, 2×2×2 k-mesh, bands at 6 k-points, light settings): 2.9 to 5.0 min each on 32 vCPUs (Intel Xeon), summing to 28 min.", "BoltzTraP2, band interpolation and Boltzmann transport (40 atoms, 16 bands, 147 irreducible k-points): 7 s on 4 vCPUs (AMD EPYC).", "BoltzTraP2, band interpolation and search for valleys (40 atoms, 16 bands, 147 irreducible k-points): 5 s on 4 vCPUs (AMD EPYC).", "Together these used 17 vCPU-hours."]}}